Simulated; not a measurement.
{"formula": "CaYRh2", "space_group": "P4/mmm", "property": "optical response and colour of a metal", "method": {"name": "r²SCAN", "program": "dft", "known_error": "In our tests on 21 metals, its reflectance near 633 nm missed the measured one by 4 percentage points in the median, but by 19 to 28 in copper, TiN and AuAl₂, and in an earlier test by 38 in VN."}, "notes": ["The spectrum is that of independent particles, without local fields or spin–orbit coupling. The free electrons' damping isn't calculated, but taken as 0.1 eV. The transitions between bands are smeared by 0.1 eV, and their lifetimes, which would smooth peaks and dips, are left out.", "A reflectance is a flat surface's at normal incidence, and the colour is that of its mirror reflection in daylight. They and ε are means over polarisations. The film is free-standing and has that mean ε, and the sunlight is AM1.5G. The sphere is far smaller than the wavelength, and a value for a range is a mean over photon energy. The dip is the lowest clear local minimum from 390 to 750 nm, and its place is only rough.", "The lowest plasmon is taken as the first energy at which ε₁ rises through zero with an ε₂ under 2, or under 5 if that zero is sharp. The strongest peak of energy loss can lie far higher. Over 8 eV ε₁ often grazes zero, so the plasmon can be many eV wide, and another zero could have counted. Its energy hasn't been tested against measurement."], "caution": "The crystal's structure or ground state is in some doubt; see the notes after the results.", "values": {"unscreened_plasma_energy_of_free_electrons_eV": 5.87, "least_unscreened_plasma_energy_over_polarisations_eV": 5.82, "polarisation_of_plasmon_and_onset": "none, as they are those of the mean ε", "lowest_plasmon_eV": 10.55, "interband_onset_eV": null, "reflectance_percent": {"450 nm": 35, "550 nm": 50, "633 nm": 57, "650 nm": 59}, "permittivity_at_633_nm": {"ε1": -5.7, "ε2": 9.6}, "dip_in_reflectance": {"wavelength_nm": 440, "reflectance_percent": 34}, "interband_ε2": {"0.5 eV": 22, "0.75 eV": 26, "1 eV": 34, "1.25 eV": 23, "1.5 eV": 13, "2 eV": 9.0, "3 eV": 7.9, "5 eV": 8.0}, "plasmonic_quality_−ε1/ε2_at_633_nm": 0.6, "colour_CIELAB": {"L*": 76, "a*": -1, "b*": 16, "C*": 16}, "sunlight_absorbed_by_an_opaque_piece_percent": 38, "daylight_through_a_10_nm_film_percent": 42, "width_of_hyperbolic_range_eV": 0.0, "absorption_of_a_small_sphere_in_water_um2_per_um3": {"400 to 700 nm": 28, "700 to 1350 nm": 5.6}, "mean_interband_ε2_from_800_to_2500_nm": 25}, "structure": {"cell": {"a": 4.794, "c": 3.411}, "sites": [["Ca", "1a", 0, 0, 0], ["Y", "1c", 0.5, 0.5, 0], ["Rh", "2e", 0, 0.5, 0.5]], "relaxed_in": "r²SCAN", "starting_structure": "a calculated one from the Alexandria database"}, "ground_state": {"method": "r²SCAN", "program": "dft", "energy_above_hull_meV_per_atom": 40, "magnetic_order": "none"}, "notes_on_the_results": {"notes": ["The free electrons' plasma energy is 5.87 eV (5.9 across c and 5.8 along c). The mean ε₁ first rises through zero at 2.71 eV, but with an ε₂ of 6.8 that is too damped to count as a plasmon. The lowest zero that is sharp, or has little loss, is the plasmon at 10.55 eV.", "Up to 8 eV, the mean ε₂ of the transitions between bands has local peaks of 35 at 1.0 eV and 9.5 at 4.5 eV. It is already over 1 at 0.3 eV, the lowest energy that is looked at, so no onset is given. A clear window, in which it stays under 1 just above the plasmon, is looked for only where the plasmon lies under 5 eV.", "Between 0.5 and 5 eV, a small sphere of it in water absorbs with its most prominent peak at 2.56 eV, where its cross-section for each volume is 37 μm² per μm³ and ε is −1.7 + 6.8i. By 5 eV that cross-section has risen further, to 60. The sphere's plasmon needs ε₁ near −3.5 and a small ε₂.", "From 4.43 eV to 5.10 eV, ε₁ is negative for one polarisation and positive for another, and that is the widest of several such stretches. But to count as hyperbolic it has to be larger in size than ε₂ in both, and no such range is 0.05 eV wide. Within that stretch it comes nearest at 4.60 eV, where ε is 0.79 + 9.2i across c and −0.87 + 10i along c.", "The remaining notes are on the crystal's structure and ground state.", "Another structure of this formula, one from Alexandria in space group P4/mmm too but with its atoms arranged differently, lies 21 meV per atom below the crystal."]}, "run_times": {"this_property": ["r²SCAN single point with independent-particle optics (4 atoms, 784 k-points, 392-point k-mesh for the optics, 73 bands, k·p interpolation between the k-points): 53 s on 4 vCPUs (Intel Xeon)."]}}